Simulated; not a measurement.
{"material": "amorphous SiO₂/largely crystalline HfO₂ with an oxide layer of 75% In and 25% La", "family": "dipole layers between amorphous silica and largely crystalline hafnia", "design": {"dopant": "La", "codopant": "In", "share": 75}, "added_cations_1e14_per_cm2": {"In": 5.44, "La": 1.81}, "method": "Learned potentials made this structure. NEP89 quenched the two films, and PET-MAD relaxed them, and then, with every mass set to 25 u, melted the middle of the stack at 5000 K, held it at 3200 K for 4.5 ps, cooled it to 1400 K in 9 ps and then to 100 K, and relaxed it. r²SCAN at 500 eV (PAW, Γ point, dipole correction) then relaxed it for up to 12 steps, towards 0.12 eV/Å. Atoms tagged 0 stayed where the potentials put them, and those tagged 2 moved as one body. The undoped stacks' and crystalline oxides' values were calculated beforehand in the DFT code, with the same PAW files. A threshold shift is the vacuum step of a blank, which is the same stack with a layer of HfO₂, less this stack's.", "check_against_measurements": "This method missed its check: for six elements, differences between mean shifts were 0.32 V off, where 0.25 was allowed and predicting no change gives 0.44. That supports a large change's direction, and not its size. The other quantities are unchecked. No measured shift was compared for In.", "limits": "There is no silicon channel, gate metal or fixed charge, and the layer was put at the interface by hand. The potentials have no explicit long-range electrostatics. PET-MAD's energies favour large dipoles more than r²SCAN's do, so it probably exaggerates differences between layers. The slab's free faces can set its gap. The melt's height is fixed by an assumed volume for each oxide, which the added thickness mostly repeats.", "note": "This is one small glass. Its step scatters from glass to glass by 0.6 to 1.2 V, depending on the layer, so only the mean of many is a prediction. A state's shares are as the DFT code divides it among the atoms, and another division would give other shares.", "zero_of_the_shifts": "The blank only adds HfO₂ to HfO₂, which should shift nothing, yet its vacuum step lies 0.26 ± 0.05 V from that of the stack with no layer, for an unknown cause. So the zero of these shifts is unsure by about that much, and those from the blank were mostly more negative than the measured ones. This layer's mean shift is negative from the blank and positive from the stack with no layer, so the calculation doesn't show which way it moves a threshold.", "threshold_shift_of_all_cells_V": {"mean": -0.252, "standard_error": 0.069, "cells": 127, "mean_from_the_stack_with_no_layer": 0.016}, "r2SCAN": {"vacuum_step_hafnia_less_silica_eV": -2.62, "slab_gap_eV": 3.044, "highest_filled_state_shares": {"O": 0.95, "Si": 0.03, "Hf": 0.0, "La": 0.0, "In": 0.01}, "lowest_empty_state_shares": {"O": 0.56, "Si": 0.02, "Hf": 0.13, "La": 0.02, "In": 0.28}, "threshold_shift_V": 1.853, "largest_force_left_eV_per_angstrom": 0.054, "dopants": {"In": {"effective_coordination_number": 5.03, "oxygen_bond_angstrom": 2.139, "share_of_its_oxygens_on_Si": 0.33, "share_of_its_oxygens_on_Hf": 0.62}, "La": {"effective_coordination_number": 5.32, "oxygen_bond_angstrom": 2.456, "share_of_its_oxygens_on_Si": 0.42, "share_of_its_oxygens_on_Hf": 0.67}}, "Si_O_Si_bridges": 42, "oxygens_on_one_Si": 12, "O_O_bonds": 0}, "structure_from_the_learned_potentials": {"cell_angstrom": [10.5, 10.5, 29.0], "elements": "O Si Si O O Si Si O O Si O O O O O O Si Si O O O O O Si O O O O O Si O O Si Si Si O O O O O Si O Si O O Si O Si O O O O O O Si Si Si O Si O Si O O O O O Si Si Si O O O O O Hf O O O O O Hf O Hf O Hf O O O O Hf O O O O O Hf O Hf Hf O Hf O O Hf Hf O O O O Hf O O Hf O O Hf Hf O Hf Hf O Hf Hf O O O Hf O O O O Hf O Hf O O Hf Hf O O O O O O La O In O In O O O O In O In O O O In In O O La", "tags": "10001001011011011111001100001111101001110010110010011001110010110010011122221221212122121122222112222121121211221221121211111121211221122211111111111111111111111111", "positions_angstrom": [[0.917, 6.092, 9.219], [0.858, 0.258, 6.459], [0.683, 7.931, 6.111], [0.767, 7.976, 7.742], [7.666, 2.119, 10.694], [5.648, 7.048, 6.366], [1.409, 3.101, 6.524], [4.707, 2.913, 14.372], [6.904, 7.275, 5.314], [3.291, 8.91, 15.039], [9.439, 0.7, 11.952], [8.52, 2.298, 7.987], [5.201, 2.632, 11.761], [5.94, 0.118, 11.563], [2.857, 6.079, 7.831], [1.9, 5.047, 14.63], [2.535, 5.854, 9.388], [6.097, 1.587, 10.927], [0.041, 8.892, 12.126], [1.549, 8.416, 10.148], [10.346, 3.455, 6.266], [1.143, 9.414, 5.577], [2.315, 10.318, 15.109], [9.519, 9.781, 11.19], [4.306, 6.373, 5.71], [8.108, 4.556, 6.765], [7.948, 8.412, 7.398], [8.141, 2.042, 5.514], [8.084, 9.106, 11.255], [7.328, 2.444, 9.118], [0.682, 1.705, 13.466], [10.215, 4.027, 9.752], [4.362, 3.473, 12.858], [8.178, 8.204, 5.778], [6.494, 9.167, 10.996], [1.36, 10.481, 7.982], [1.685, 6.778, 5.583], [1.218, 2.231, 10.795], [6.337, 9.306, 9.377], [4.412, 5.036, 12.754], [8.206, 0.493, 6.067], [6.148, 6.028, 7.514], [9.552, 1.197, 13.476], [6.993, 0.261, 7.162], [9.916, 6.641, 11.022], [0.939, 5.527, 13.376], [1.627, 2.932, 8.111], [8.802, 3.104, 6.59], [10.052, 9.781, 9.637], [5.395, 8.51, 7.095], [6.852, 3.969, 9.016], [8.748, 2.507, 13.881], [2.812, 2.822, 12.872], [9.749, 0.4, 6.581], [2.838, 5.842, 6.237], [1.226, 3.371, 9.616], [9.956, 5.653, 9.713], [3.518, 6.701, 10.261], [6.639, 9.308, 7.83], [1.596, 1.596, 5.891], [1.29, 2.735, 12.326], [2.412, 4.269, 5.951], [5.848, 7.911, 11.659], [5.875, 1.631, 9.27], [9.667, 7.594, 5.588], [8.064, 9.692, 5.072], [0.7, 7.636, 11.358], [0.899, 9.18, 8.832], [7.376, 5.182, 8.082], [8.582, 5.941, 8.901], [0.584, 4.196, 12.514], [2.48, 4.328, 10.005], [4.672, 6.56, 22.116], [4.342, 8.31, 23.927], [3.193, 10.06, 23.501], [7.151, 4.81, 23.881], [8.535, 4.756, 19.989], [9.595, 8.313, 23.924], [7.193, 10.064, 21.922], [0.776, 4.847, 20.278], [0.53, 1.31, 22.395], [1.126, 6.168, 18.076], [5.786, 4.81, 22.403], [8.707, 8.398, 20.034], [3.196, 3.06, 23.499], [1.898, 4.816, 23.877], [7.11, 1.696, 16.154], [7.199, 6.554, 21.92], [3.801, 6.92, 18.744], [7.484, 10.026, 19.812], [4.669, 3.06, 22.108], [4.668, 10.063, 22.117], [9.92, 6.564, 22.111], [1.897, 1.31, 23.867], [9.594, 4.816, 23.928], [2.142, 10.168, 19.763], [1.187, 8.271, 20.087], [8.449, 6.561, 23.504], [5.784, 1.313, 22.406], [9.592, 1.306, 23.923], [8.448, 3.062, 23.509], [0.938, 10.18, 18.159], [1.944, 3.064, 21.915], [2.054, 3.08, 19.886], [5.66, 3.167, 16.102], [7.2, 3.061, 21.923], [3.266, 1.517, 19.732], [9.92, 3.064, 22.119], [5.874, 3.083, 18.354], [10.058, 1.354, 18.469], [9.914, 10.061, 22.106], [7.153, 8.31, 23.873], [9.998, 4.754, 18.535], [1.944, 10.058, 21.914], [1.948, 6.56, 21.915], [7.378, 3.053, 19.779], [7.5, 6.651, 19.813], [4.338, 1.315, 23.927], [4.889, 5.122, 18.54], [3.196, 6.56, 23.502], [10.033, 4.81, 16.461], [4.842, 1.055, 18.54], [2.182, 6.432, 19.761], [6.323, 6.526, 18.116], [3.298, 4.62, 19.725], [6.283, 10.158, 18.151], [0.535, 4.815, 22.4], [2.369, 7.765, 15.788], [1.901, 8.312, 23.872], [7.096, 8.347, 16.144], [4.329, 4.555, 16.761], [8.447, 10.06, 23.503], [7.15, 1.315, 23.882], [1.054, 6.354, 15.99], [6.182, 8.315, 20.252], [4.34, 4.806, 23.922], [0.534, 8.314, 22.396], [5.782, 8.312, 22.403], [10.261, 8.054, 16.378], [6.033, 1.276, 20.265], [6.058, 4.873, 20.27], [8.561, 1.321, 19.951], [8.866, 10.185, 17.969], [0.765, 1.291, 20.24], [8.177, 6.494, 15.85], [3.594, 8.449, 13.553], [8.867, 3.021, 15.855], [9.271, 10.455, 14.549], [0.411, 9.964, 15.793], [1.61, 6.665, 12.347], [4.126, 1.762, 16.822], [4.543, 9.211, 16.006], [3.805, 9.752, 18.833], [5.139, 8.331, 17.738], [0.014, 1.543, 16.393], [7.539, 10.258, 16.183], [10.304, 6.318, 14.244], [0.9, 3.09, 18.306], [8.959, 6.542, 18.268], [10.088, 8.383, 18.462], [4.127, 7.0, 12.182], [7.204, 4.407, 15.826], [8.794, 3.04, 18.127], [2.416, 2.291, 15.385]]}, "structure_after_r2SCAN": {"cell_angstrom": [10.5, 10.5, 29.0], "elements": "O Si Si O O Si Si O O Si O O O O O O Si Si O O O O O Si O O O O O Si O O Si Si Si O O O O O Si O Si O O Si O Si O O O O O O Si Si Si O Si O Si O O O O O Si Si Si O O O O O Hf O O O O O Hf O Hf O Hf O O O O Hf O O O O O Hf O Hf Hf O Hf O O Hf Hf O O O O Hf O O Hf O O Hf Hf O Hf Hf O Hf Hf O O O Hf O O O O Hf O Hf O O Hf Hf O O O O O O La O In O In O O O O In O In O O O In In O O La", "tags": "10001001011011011111001100001111101001110010110010011001110010110010011122221221212122121122222112222121121211221221121211111121211221122211111111111111111111111111", "positions_angstrom": [[0.966, 6.139, 9.31], [0.858, 0.258, 6.459], [0.683, 7.931, 6.111], [0.767, 7.976, 7.742], [7.721, 2.087, 10.675], [5.648, 7.048, 6.366], [1.409, 3.101, 6.524], [4.952, 2.988, 14.315], [6.904, 7.275, 5.314], [3.599, 8.981, 14.98], [9.586, 0.724, 11.922], [8.52, 2.298, 7.987], [5.302, 2.639, 11.717], [5.982, 0.102, 11.569], [2.857, 6.079, 7.831], [2.186, 5.165, 14.527], [2.593, 5.872, 9.389], [6.156, 1.551, 10.903], [0.113, 8.872, 12.12], [1.607, 8.455, 10.13], [10.346, 3.455, 6.266], [1.143, 9.414, 5.577], [2.625, 10.382, 15.063], [9.59, 9.78, 11.204], [4.306, 6.373, 5.71], [8.108, 4.556, 6.765], [7.948, 8.412, 7.398], [8.141, 2.042, 5.514], [8.144, 9.153, 11.338], [7.346, 2.45, 9.113], [0.885, 1.7, 13.435], [10.282, 4.038, 9.78], [4.533, 3.521, 12.812], [8.178, 8.204, 5.778], [6.569, 9.161, 11.005], [1.36, 10.481, 7.982], [1.685, 6.778, 5.583], [1.352, 2.245, 10.798], [6.406, 9.293, 9.392], [4.595, 5.079, 12.691], [8.206, 0.493, 6.067], [6.148, 6.028, 7.514], [9.757, 1.233, 13.428], [6.993, 0.261, 7.162], [9.937, 6.639, 11.057], [1.152, 5.567, 13.313], [1.627, 2.932, 8.111], [8.802, 3.104, 6.59], [10.049, 9.742, 9.636], [5.395, 8.51, 7.095], [6.852, 3.969, 9.016], [8.964, 2.547, 13.833], [2.986, 2.874, 12.881], [9.749, 0.4, 6.581], [2.838, 5.842, 6.237], [1.289, 3.382, 9.618], [9.986, 5.655, 9.737], [3.625, 6.724, 10.202], [6.639, 9.308, 7.83], [1.596, 1.596, 5.891], [1.471, 2.756, 12.318], [2.412, 4.269, 5.951], [5.98, 7.876, 11.671], [5.913, 1.611, 9.262], [9.667, 7.594, 5.588], [8.064, 9.692, 5.072], [0.755, 7.63, 11.301], [0.899, 9.18, 8.832], [7.376, 5.182, 8.082], [8.612, 5.91, 8.911], [0.753, 4.208, 12.528], [2.543, 4.346, 9.994], [5.167, 6.631, 22.024], [4.837, 8.38, 23.834], [3.688, 10.131, 23.408], [7.646, 4.881, 23.788], [8.983, 4.811, 19.906], [10.09, 8.384, 23.832], [7.689, 10.134, 21.829], [1.22, 4.903, 20.183], [1.025, 1.381, 22.302], [1.531, 6.235, 17.983], [6.282, 4.88, 22.31], [9.153, 8.475, 19.939], [3.692, 3.13, 23.406], [2.394, 4.886, 23.784], [7.422, 1.758, 16.105], [7.694, 6.625, 21.827], [4.229, 6.996, 18.659], [7.919, 10.09, 19.711], [5.165, 3.131, 22.015], [5.163, 10.134, 22.024], [10.416, 6.634, 22.019], [2.392, 1.381, 23.774], [10.089, 4.886, 23.835], [2.58, 10.241, 19.657], [1.64, 8.342, 19.998], [8.945, 6.631, 23.412], [6.28, 1.383, 22.313], [10.087, 1.377, 23.83], [8.943, 3.132, 23.417], [1.354, 10.256, 18.064], [2.439, 3.135, 21.822], [2.492, 3.15, 19.782], [5.981, 3.233, 15.999], [7.695, 3.131, 21.83], [3.707, 1.588, 19.648], [10.415, 3.135, 22.026], [6.278, 3.16, 18.274], [10.477, 1.419, 18.386], [10.409, 10.131, 22.014], [7.648, 8.381, 23.78], [10.417, 4.822, 18.441], [2.439, 10.128, 21.821], [2.444, 6.63, 21.822], [7.811, 3.119, 19.68], [7.94, 6.713, 19.712], [4.834, 1.385, 23.834], [5.322, 5.184, 18.46], [3.691, 6.63, 23.41], [10.394, 4.863, 16.376], [5.271, 1.139, 18.453], [2.617, 6.498, 19.653], [6.742, 6.582, 18.049], [3.733, 4.692, 19.637], [6.688, 10.224, 18.07], [1.03, 4.885, 22.307], [2.73, 7.843, 15.797], [2.396, 8.383, 23.779], [7.419, 8.386, 16.154], [4.717, 4.648, 16.692], [8.943, 10.13, 23.41], [7.645, 1.385, 23.789], [1.389, 6.446, 15.912], [6.635, 8.387, 20.172], [4.836, 4.877, 23.829], [1.029, 8.384, 22.304], [6.277, 8.382, 22.31], [10.603, 8.121, 16.27], [6.488, 1.348, 20.173], [6.516, 4.936, 20.186], [9.011, 1.383, 19.868], [9.275, 10.257, 17.861], [1.213, 1.371, 20.148], [8.505, 6.563, 15.653], [3.766, 8.5, 13.48], [9.187, 3.087, 15.793], [9.516, 10.498, 14.519], [0.708, 10.041, 15.7], [1.747, 6.685, 12.239], [4.481, 1.85, 16.769], [4.902, 9.299, 15.871], [4.228, 9.824, 18.728], [5.546, 8.395, 17.593], [0.362, 1.615, 16.302], [7.873, 10.313, 16.095], [10.553, 6.386, 14.194], [1.337, 3.146, 18.192], [9.387, 6.607, 18.19], [10.511, 8.444, 18.359], [4.21, 7.024, 12.113], [7.536, 4.479, 15.766], [9.199, 3.099, 18.044], [2.702, 2.31, 15.374]]}, "run_times": ["melt and quench of 2 cells with the learned potential PET-MAD, 64 runs (164 atoms): 2,007 to 5,425 s each on 4 vCPUs (AMD EPYC, Intel Xeon).", "r²SCAN relaxation, 127 runs (164 atoms): 134 to 1,088 s each on 16 vCPUs (AMD EPYC, Intel Xeon).", "HSE06 single point, 4 runs (164 atoms): 428 to 749 s each on 16 vCPUs (AMD EPYC)."]}